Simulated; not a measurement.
{"material": "amorphous SiO₂/largely crystalline HfO₂ with an oxide layer of 50% Dy and 50% Pr", "family": "dipole layers between amorphous silica and largely crystalline hafnia", "design": {"dopant": "Pr", "codopant": "Dy", "share": 50}, "added_cations_1e14_per_cm2": {"Dy": 3.63, "Pr": 3.63}, "method": "Learned potentials made this structure. NEP89 quenched the two films, and PET-MAD relaxed them, and then, with every mass set to 25 u, melted the middle of the stack at 5000 K, held it at 3200 K for 4.5 ps, cooled it to 1400 K in 9 ps and then to 100 K, and relaxed it. r²SCAN in our DFT code at 500 eV (PAW, Γ point, dipole correction) then relaxed it for up to 12 steps, towards 0.12 eV/Å. Atoms tagged 0 stayed where the potentials put them, and those tagged 2 moved as one body. The undoped stacks' and crystalline oxides' values were calculated beforehand in our DFT code, with the same PAW files. A threshold shift is the vacuum step of a blank, which is the same stack with a layer of HfO₂, less this stack's. The learned potential is poor for open 4f shells, so it melted Y in place of Dy, and only the DFT relaxation tells the two apart. There Dy is trivalent, with its 4f electrons held in the core, so their levels are left out of the gap. The learned potential is poor for open 4f shells, so it melted La in place of Pr, and only the DFT relaxation tells the two apart. There Pr is trivalent, with its 4f electrons held in the core, so their levels are left out of the gap.", "check_against_measurements": "This method missed its check: for six elements, differences between mean shifts were 0.32 V off, where 0.25 was allowed and predicting no change gives 0.44. That supports a large change's direction, and not its size. The other quantities are unchecked. Measured with Dy alone, in other stacks: about −0.25 V from a 1 nm cap, of which an unknown share reached the interface (Van Elshocht et al., Journal of Vacuum Science and Technology B 27, 209, 2009). No measured shift was compared for Pr.", "limits": "There is no silicon channel, gate metal or fixed charge, and the layer was put at the interface by hand. The potentials have no explicit long-range electrostatics. PET-MAD's energies favour large dipoles more than r²SCAN's do, so it probably exaggerates differences between layers. The slab's free faces can set its gap. The melt's height is fixed by an assumed volume for each oxide, which the added thickness mostly repeats.", "note": "This is one small glass. Its step scatters from glass to glass by 0.6 to 1.2 V, depending on the layer, so only the mean of many is a prediction. A state's shares are as our DFT code divides it among the atoms, and another division would give other shares.", "caution": "Some of these results are doubtful; see the notes after them.", "zero_of_the_shifts": "The blank only adds HfO₂ to HfO₂, which should shift nothing, yet its vacuum step lies 0.26 ± 0.05 V from that of the stack with no layer, for an unknown cause. So the zero of these shifts is unsure by about that much, and those from the blank were mostly more negative than the measured ones.", "threshold_shift_of_all_cells_V": {"mean": -0.549, "standard_error": 0.068, "cells": 128, "mean_from_the_stack_with_no_layer": -0.284}, "r2SCAN": {"vacuum_step_hafnia_less_silica_eV": -0.615, "slab_gap_eV": 3.873, "highest_filled_state_shares": {"Si": 0.0, "O": 0.95, "Hf": 0.02, "Pr": 0.01, "Dy": 0.02}, "lowest_empty_state_shares": {"Si": 0.09, "O": 0.45, "Hf": 0.0, "Pr": 0.45, "Dy": 0.01}, "threshold_shift_V": -0.236, "largest_force_left_eV_per_angstrom": 0.082, "dopants": {"Dy": {"effective_coordination_number": 5.28, "oxygen_bond_angstrom": 2.265, "share_of_its_oxygens_on_Si": 0.33, "share_of_its_oxygens_on_Hf": 0.61}, "Pr": {"effective_coordination_number": 5.47, "oxygen_bond_angstrom": 2.434, "share_of_its_oxygens_on_Si": 0.47, "share_of_its_oxygens_on_Hf": 0.53}}, "Si_O_Si_bridges": 42, "oxygens_on_one_Si": 12, "O_O_bonds": 0}, "structure_from_the_learned_potentials": {"cell_angstrom": [10.5, 10.5, 29.0], "elements": "Si O Si O O O O O O Si O O O O Si Si O Si O Si O O O O Si O Si Si O O Si O O Si Si Si O O O Si O Si O O O Si Si Si Si O O O O O O O O O O O Si Si O O Si O O Si O O O O O O O Hf Hf O O Hf O O O Hf O O Hf O Hf O O Hf O Hf O O Hf Hf O O Hf O O Hf O O O O Hf Hf Hf O O O O O Hf O Hf O O O O O O O O Hf Hf O O O Hf Hf Hf O O O O O O Hf Hf O O Pr O Dy Dy O Dy O O O O O O O Dy Pr Pr O Pr O", "tags": "00010100001101010001111001111001111101100101001000011001000111011110001111212111112121212121211111221211212122221112212222211211122122121222122211111111111111111111", "positions_angstrom": [[9.522, 5.212, 6.366], [1.116, 10.161, 7.576], [8.882, 2.516, 6.359], [7.045, 8.769, 13.26], [2.77, 6.05, 5.533], [10.387, 2.147, 11.906], [8.828, 3.955, 5.582], [6.67, 3.954, 8.932], [2.35, 8.626, 5.651], [1.227, 9.735, 5.986], [0.286, 3.664, 16.701], [5.946, 3.47, 13.44], [7.623, 1.512, 6.092], [4.238, 8.424, 9.869], [9.323, 7.994, 6.305], [3.352, 4.555, 9.112], [2.025, 3.406, 5.271], [4.542, 7.228, 8.816], [2.175, 1.933, 7.321], [2.853, 9.253, 10.202], [7.24, 9.818, 10.804], [0.615, 1.79, 9.375], [2.914, 9.243, 11.855], [5.944, 7.46, 7.998], [6.15, 8.318, 6.618], [6.538, 0.871, 12.981], [7.827, 5.907, 15.314], [0.028, 8.017, 9.318], [2.767, 0.245, 9.514], [8.635, 5.38, 7.733], [1.447, 2.0, 5.864], [8.707, 1.269, 10.192], [3.164, 5.999, 18.193], [5.574, 2.13, 12.532], [9.905, 2.332, 10.35], [1.121, 5.763, 10.986], [1.71, 0.561, 5.143], [4.158, 3.183, 9.384], [8.946, 0.052, 12.741], [3.375, 7.465, 6.101], [9.518, 6.581, 5.523], [10.02, 1.18, 13.191], [7.717, 8.217, 6.198], [4.429, 5.766, 9.486], [3.365, 7.484, 7.727], [2.111, 4.739, 6.247], [2.884, 7.797, 12.711], [8.258, 4.146, 8.708], [6.875, 0.624, 7.258], [3.033, 4.495, 7.542], [9.944, 7.774, 7.811], [5.986, 2.376, 10.941], [10.49, 6.593, 10.113], [5.924, 9.937, 6.71], [8.842, 2.826, 7.957], [9.579, 9.195, 9.912], [4.935, 7.755, 5.646], [0.576, 4.932, 6.745], [10.242, 9.147, 5.617], [1.556, 8.496, 9.587], [8.385, 10.27, 9.721], [5.702, 2.69, 9.38], [5.98, 1.523, 8.25], [1.446, 5.923, 16.042], [7.406, 10.099, 12.432], [9.194, 3.835, 10.08], [4.073, 1.691, 12.833], [1.67, 0.915, 8.474], [10.326, 1.927, 5.987], [8.086, 10.448, 8.103], [2.014, 4.81, 9.968], [2.138, 6.83, 11.656], [10.099, 6.474, 18.073], [1.37, 1.061, 20.2], [1.392, 4.711, 23.852], [0.395, 1.78, 15.964], [8.397, 6.156, 22.322], [10.374, 1.273, 18.042], [8.393, 6.465, 20.153], [10.127, 7.789, 19.688], [4.616, 3.481, 19.471], [9.7, 4.147, 19.067], [6.64, 2.32, 21.846], [6.508, 2.34, 19.677], [1.385, 2.268, 23.789], [4.72, 8.688, 15.931], [3.141, 3.563, 23.428], [8.574, 7.263, 15.808], [6.642, 3.57, 23.433], [6.915, 4.223, 19.143], [4.895, 9.962, 23.849], [3.178, 2.158, 19.751], [10.139, 7.563, 21.831], [3.044, 7.575, 19.637], [8.416, 1.473, 20.056], [1.318, 6.327, 20.084], [10.318, 2.437, 19.706], [4.57, 9.904, 17.521], [6.645, 10.29, 22.035], [8.398, 9.968, 23.846], [1.438, 10.212, 18.44], [3.145, 5.034, 22.037], [10.286, 9.073, 18.005], [6.559, 7.992, 19.652], [10.141, 10.289, 22.025], [6.555, 6.62, 18.147], [3.14, 2.313, 21.841], [1.698, 3.438, 19.159], [4.895, 0.905, 22.326], [10.145, 8.817, 23.415], [1.393, 0.902, 22.314], [10.134, 2.317, 21.835], [4.874, 6.418, 20.204], [6.784, 1.732, 17.796], [6.283, 6.412, 14.967], [8.393, 2.275, 23.798], [4.895, 6.153, 22.325], [7.896, 4.723, 16.419], [3.146, 8.816, 23.419], [6.655, 7.568, 21.84], [3.148, 7.562, 21.836], [3.147, 10.286, 22.028], [4.889, 4.714, 23.857], [1.416, 8.866, 19.99], [2.804, 8.705, 17.825], [1.394, 7.52, 23.784], [4.982, 1.112, 20.248], [1.098, 5.085, 17.952], [8.326, 5.415, 18.364], [8.404, 7.524, 23.797], [6.644, 5.041, 22.043], [4.883, 4.419, 16.666], [8.393, 0.909, 22.32], [1.394, 6.148, 22.318], [5.074, 5.154, 18.523], [4.888, 2.271, 23.802], [3.198, 0.817, 18.29], [4.9, 7.521, 23.795], [8.394, 4.718, 23.853], [10.144, 5.035, 22.032], [8.341, 8.972, 19.758], [6.65, 8.818, 23.425], [10.14, 3.564, 23.424], [1.396, 9.962, 23.839], [1.454, 0.042, 16.335], [0.241, 4.541, 14.342], [1.918, 2.536, 14.985], [2.976, 0.755, 14.39], [5.957, 2.719, 15.951], [4.271, 6.991, 13.096], [6.928, 8.768, 15.48], [0.714, 0.353, 13.906], [9.597, 2.24, 14.406], [8.395, 5.428, 13.873], [4.705, 0.923, 15.954], [0.535, 4.917, 12.188], [8.738, 10.092, 15.922], [4.731, 8.869, 19.472], [8.412, 10.492, 18.092], [3.633, 6.699, 15.702], [6.244, 5.813, 12.782], [2.16, 8.076, 14.135], [0.08, 8.717, 15.571], [6.547, 9.36, 17.766]]}, "structure_after_r2SCAN": {"cell_angstrom": [10.5, 10.5, 29.0], "elements": "Si O Si O O O O O O Si O O O O Si Si O Si O Si O O O O Si O Si Si O O Si O O Si Si Si O O O Si O Si O O O Si Si Si Si O O O O O O O O O O O Si Si O O Si O O Si O O O O O O O Hf Hf O O Hf O O O Hf O O Hf O Hf O O Hf O Hf O O Hf Hf O O Hf O O Hf O O O O Hf Hf Hf O O O O O Hf O Hf O O O O O O O O Hf Hf O O O Hf Hf Hf O O O O O O Hf Hf O O Pr O Dy Dy O Dy O O O O O O O Dy Pr Pr O Pr O", "tags": "00010100001101010001111001111001111101100101001000011001000111011110001111212111112121212121211111221211212122221112212222211211122122121222122211111111111111111111", "positions_angstrom": [[9.522, 5.212, 6.366], [1.116, 10.161, 7.576], [8.882, 2.516, 6.359], [6.884, 8.593, 12.994], [2.77, 6.05, 5.533], [10.296, 2.097, 11.873], [8.828, 3.955, 5.582], [6.67, 3.954, 8.932], [2.35, 8.626, 5.651], [1.227, 9.735, 5.986], [0.346, 3.468, 16.411], [5.666, 3.226, 13.34], [7.623, 1.512, 6.092], [4.232, 8.436, 9.843], [9.323, 7.994, 6.305], [3.348, 4.556, 9.104], [2.025, 3.406, 5.271], [4.542, 7.228, 8.816], [2.175, 1.933, 7.321], [2.851, 9.274, 10.167], [7.076, 9.816, 10.609], [0.597, 1.769, 9.365], [2.938, 9.25, 11.821], [5.944, 7.46, 7.998], [6.15, 8.318, 6.618], [6.238, 0.66, 12.844], [7.74, 5.619, 14.862], [0.004, 8.048, 9.316], [2.796, 0.264, 9.483], [8.635, 5.38, 7.733], [1.447, 2.0, 5.864], [8.654, 1.281, 10.133], [3.098, 5.858, 17.785], [5.344, 1.937, 12.354], [9.867, 2.316, 10.316], [1.087, 5.768, 10.899], [1.71, 0.561, 5.143], [4.161, 3.195, 9.376], [8.692, 0.008, 12.513], [3.375, 7.465, 6.101], [9.518, 6.581, 5.523], [9.818, 1.02, 13.036], [7.717, 8.217, 6.198], [4.431, 5.766, 9.494], [3.365, 7.484, 7.727], [2.111, 4.739, 6.247], [2.864, 7.745, 12.585], [8.258, 4.146, 8.708], [6.875, 0.624, 7.258], [3.033, 4.495, 7.542], [9.944, 7.774, 7.811], [5.994, 2.352, 10.887], [10.452, 6.596, 10.044], [5.924, 9.937, 6.71], [8.842, 2.826, 7.957], [9.534, 9.193, 9.929], [4.935, 7.755, 5.646], [0.576, 4.932, 6.745], [10.242, 9.147, 5.617], [1.524, 8.561, 9.564], [8.345, 10.269, 9.703], [5.697, 2.686, 9.347], [5.98, 1.523, 8.25], [1.287, 5.833, 15.652], [7.181, 9.966, 12.256], [9.19, 3.837, 10.062], [3.821, 1.537, 12.407], [1.67, 0.915, 8.474], [10.326, 1.927, 5.987], [8.086, 10.448, 8.103], [1.993, 4.807, 9.908], [2.08, 6.893, 11.479], [10.005, 6.384, 17.624], [1.302, 0.941, 19.775], [1.316, 4.599, 23.406], [0.358, 1.575, 15.661], [8.322, 6.044, 21.875], [10.298, 1.112, 17.67], [8.302, 6.342, 19.709], [10.041, 7.66, 19.268], [4.559, 3.336, 19.004], [9.662, 4.064, 18.673], [6.564, 2.208, 21.4], [6.437, 2.199, 19.238], [1.31, 2.155, 23.343], [4.69, 8.502, 15.581], [3.065, 3.451, 22.982], [8.61, 6.937, 15.227], [6.566, 3.458, 22.986], [6.856, 4.079, 18.692], [4.819, 9.849, 23.402], [3.111, 2.038, 19.323], [10.063, 7.451, 21.384], [2.984, 7.451, 19.211], [8.344, 1.361, 19.617], [1.228, 6.185, 19.627], [10.254, 2.331, 19.286], [4.489, 9.759, 17.095], [6.569, 10.178, 21.589], [8.322, 9.856, 23.4], [1.382, 10.077, 18.076], [3.069, 4.922, 21.59], [10.227, 8.953, 17.64], [6.483, 7.866, 19.203], [10.066, 10.177, 21.578], [6.511, 6.496, 17.664], [3.064, 2.201, 21.394], [1.631, 3.33, 18.805], [4.82, 0.792, 21.88], [10.069, 8.704, 22.968], [1.317, 0.789, 21.867], [10.058, 2.205, 21.388], [4.822, 6.286, 19.754], [6.663, 1.532, 17.374], [6.206, 6.169, 14.637], [8.318, 2.163, 23.352], [4.82, 6.04, 21.879], [7.905, 4.492, 16.009], [3.071, 8.703, 22.972], [6.58, 7.456, 21.393], [3.073, 7.449, 21.39], [3.071, 10.174, 21.582], [4.813, 4.601, 23.41], [1.356, 8.725, 19.606], [2.721, 8.548, 17.416], [1.319, 7.408, 23.338], [4.908, 0.986, 19.812], [1.036, 4.982, 17.611], [8.268, 5.279, 17.932], [8.329, 7.412, 23.35], [6.568, 4.928, 21.596], [4.761, 4.322, 16.246], [8.317, 0.796, 21.874], [1.318, 6.035, 21.871], [5.029, 5.019, 18.103], [4.812, 2.158, 23.356], [3.122, 0.687, 17.884], [4.824, 7.408, 23.348], [8.318, 4.606, 23.407], [10.068, 4.922, 21.586], [8.266, 8.846, 19.34], [6.574, 8.706, 22.978], [10.065, 3.452, 22.978], [1.32, 9.849, 23.393], [1.421, -0.132, 15.982], [0.059, 4.304, 14.149], [1.769, 2.316, 14.522], [2.785, 0.46, 13.968], [5.734, 2.516, 15.589], [4.163, 6.821, 12.93], [6.892, 8.439, 15.187], [0.494, 0.101, 13.642], [9.399, 2.032, 14.278], [8.168, 5.042, 13.409], [4.489, 0.745, 15.535], [0.528, 4.923, 12.087], [8.63, 9.771, 15.571], [4.638, 8.735, 19.074], [8.327, 10.345, 17.678], [3.558, 6.528, 15.399], [6.022, 5.431, 12.487], [2.151, 8.084, 13.988], [0.06, 8.419, 15.337], [6.458, 9.212, 17.406]]}, "notes_on_the_results": {"known_limit": "Where our DFT code holds a lanthanide's 4f shell in the core, it uses pslibrary's PAW files with an added f projector. That projector was set by agreement with VASP, so a repeat in VASP isn't wholly independent. "}, "run_times": ["melt and quench of 2 cells with the learned potential PET-MAD, 64 runs (164 atoms): 3,172 to 6,674 s each on 4 vCPUs (AMD EPYC, Intel Xeon).", "r²SCAN relaxation in our DFT code, 128 runs (164 atoms): 151 to 1,107 s each on 16 vCPUs (AMD EPYC, Intel Xeon).", "HSE06 single point in our DFT code, 4 runs (164 atoms): 592 to 872 s each on 16 vCPUs (AMD EPYC, Intel Xeon)."]}